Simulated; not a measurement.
{"formula": "C15H17F2NO2", "space_group": "P2_1", "property": "Bader charges", "method": {"name": "r²SCAN+rVV10, with Bader's analysis of the density", "program": "our DFT code", "known_error": "In our tests on over 100 crystals, our DFT code's and VASP's mean charges of an element differed by 0.01 e in the median, and by about 0.3 e at most, in perchlorates, where our DFT code's match a calculation with all the electrons."}, "notes": ["Sites are numbered by element in the order of the structure's list, and are given only where an element's atoms differ by 0.05 e or more.", "A Bader charge is not an oxidation state: in a salt it's usually smaller, and in an alloy it also counts how the atoms share the space.", "Our own script averages the atoms' charges, and gives any maximum of the density on a bond between two like atoms of a non-metal or metalloid to those atoms.", "The remaining notes are on the crystal's structure and ground state.", "In a crystal of molecules, the gap in r²SCAN+rVV10 was typically 35 to 45% narrower than by G₀W₀ in our tests."], "values": {"mean_charges_e": {"C": 0.24, "H": 0.07, "O": -1.15, "N": -1.1, "F": -0.69}, "charges_of_unlike_sites_e": {"C1": -0.04, "C2": -0.01, "C3": -0.07, "C4": 0.0, "C5": 0.01, "C6": 0.59, "C7": 0.37, "C8": 0.01, "C9": 0.53, "C10": 0.36, "C11": -0.03, "C12": 0.53, "C13": 0.5, "C14": 0.35, "C15": 0.47, "H1": 0.05, "H2": 0.06, "H3": 0.1, "H4": 0.05, "H5": 0.05, "H6": 0.62, "H7": -0.01, "H8": 0.01, "H9": 0.03, "H10": 0.09, "H11": 0.04, "H12": 0.01, "H13": 0.02, "H14": 0.0, "H15": 0.02, "H16": 0.04, "H17": 0.06, "O1": -1.18, "O2": -1.13}, "mean_basin_volumes_Å3": {"C": 8.8, "H": 6.5, "O": 15.2, "N": 10.1, "F": 15.8}}, "structure": {"cell": {"a": 7.509, "b": 7.497, "c": 11.363, "beta": 93.56}, "sites": [["C", "2a", 0.0175, -0.0132, 0.1323], ["C", "2a", 0.0372, 0.2973, 0.2063], ["C", "2a", 0.0953, 0.4406, 0.7863], ["C", "2a", 0.0997, 0.1627, 0.133], ["C", "2a", 0.1144, 0.4658, 0.2068], ["C", "2a", 0.1286, 0.7639, 0.7271], ["C", "2a", 0.1365, 0.5661, 0.6886], ["C", "2a", 0.239, 0.2001, 0.0606], ["C", "2a", 0.2524, 0.5, 0.1348], ["C", "2a", 0.2761, 0.4403, 0.5182], ["C", "2a", 0.2895, 0.8168, 0.8088], ["C", "2a", 0.3126, 0.3686, 0.0614], ["C", "2a", 0.3834, 0.9568, 0.364], ["C", "2a", 0.4465, 0.4448, 0.701], ["C", "2a", 0.4465, 0.4485, 0.4541], ["H", "2a", 0.0278, 0.5527, 0.6194], ["H", "2a", 0.0538, 0.8929, 0.0651], ["H", "2a", 0.0671, 0.5707, 0.2626], ["H", "2a", 0.1522, 0.3075, 0.7865], ["H", "2a", 0.1692, 0.505, 0.4647], ["H", "2a", 0.2241, 0.8506, 0.5806], ["H", "2a", 0.2358, 0.2996, 0.5299], ["H", "2a", 0.2801, 0.9589, 0.8284], ["H", "2a", 0.2953, 0.7418, 0.8914], ["H", "2a", 0.2901, 0.0988, 0.0037], ["H", "2a", 0.2751, 0.8856, 0.3158], ["H", "2a", 0.3445, 0.097, 0.374], ["H", "2a", 0.4125, 0.794, 0.7649], ["H", "2a", 0.418, 0.3024, 0.7162], ["H", "2a", 0.4336, 0.3698, 0.3733], ["H", "2a", 0.4671, 0.5082, 0.7871], ["H", "2a", 0.4756, 0.5874, 0.4328], ["O", "2a", 0.1199, 0.8744, 0.6257], ["O", "2a", 0.4057, 0.8743, 0.477], ["N", "2a", 0.3024, 0.5321, 0.6309], ["F", "2a", 0.3298, 0.6616, 0.1341], ["F", "2a", 0.4429, 0.4087, 0.9901]], "relaxed_in": "r²SCAN+rVV10", "starting_structure": "a measured one from the Crystallography Open Database"}, "ground_state": {"method": "r²SCAN+rVV10", "program": "our DFT code", "energy_above_hull_meV_per_atom": 253, "magnetic_order": "none"}, "notes_on_the_results": {"notes": ["The remaining notes are on the crystal's structure and ground state.", "Its volume ends 7% smaller than in the measured structure from which it began. The calculation leaves out thermal and zero-point expansion."]}, "run_times": {"this_property": ["Our DFT code, r²SCAN+rVV10 single point with Bader charges (74 atoms, 75 k-points): 82 s on 16 vCPUs (Intel Xeon)."]}}